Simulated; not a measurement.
{"formula": "Rb3Ac2NpSe6", "space_group": "C2/m", "property": "effective masses", "method": {"name": "r²SCAN+rVV10 without spin–orbit coupling or phonons, as the bare bands' conductivity masses, averaged over each edge's carriers at 300 K", "program": "The DFT code and BoltzTraP2 26.3.1"}, "notes": ["A carrier's mass is the harmonic mean over directions.", "The distance to the next band is the least at one k-point, among the states within 0.1 eV of the edge.", "A density-of-states mass is that of one band with both spins which would hold as many carriers.", "The moments are held in their order, which a real crystal may have lost at 300 K. Another order, even of nearly the same energy, can halve or double a heavy mass.", "In reality an actinide's 5f bands are much changed by spin–orbit coupling and by correlation, which are left out, so the figures for any edge that is made of them are only a rough guide.", "Coordinates of k are in the reciprocal axes of the conventional cell.", "The remaining notes are on the crystal's structure and ground state.", "A partly filled 5f shell has several states in r²SCAN, and a calculation can end in one that is up to 0.1 eV per atom above the lowest, with another gap and another ranking of the magnetic orders.", "The ground state's moments on neptunium are the spins alone, without the orbital moments that spin–orbit coupling brings. The real moments on neptunium, and their order, may be quite different, or they may vanish.", "r²SCAN puts the filled 5f levels of neptunium too high and the empty ones too low, so the real gap may be much wider than r²SCAN's.", "With spin–orbit coupling a gap in r²SCAN+rVV10 is usually too narrow, so it needn't be nearer the real one than the gap without.", "r²SCAN+rVV10 can choose the wrong magnetic order, or give one to a crystal that really has none."], "caution": "Some of these results are doubtful; see the notes after them.", "values": {"electron_mass_mₑ": 0.62, "electron_masses_by_direction_mₑ": {"at 7° from the normal to the bc plane": 0.51, "along b": 0.67, "at 7° from c": 0.71}, "electron_density_of_states_mass_mₑ": 0.86, "effective_density_of_conduction_states_at_300_K_per_cm3": 2e+19, "conduction_bottom_at": "zone-boundary point k = (0, 1, 0)", "distance_to_the_next_conduction_band_of_its_spin_eV": 0.12, "distance_to_the_conduction_bottom_of_the_other_spin_eV": 0.14, "hole_mass_mₑ": 9.2, "hole_masses_by_direction_mₑ": {"at 8° from the normal to the bc plane": 6.7, "along b": 8.2, "at 8° from c": 19}, "hole_density_of_states_mass_mₑ": 3.2, "effective_density_of_valence_states_at_300_K_per_cm3": 1.4e+20, "valence_top_at": "Γ", "distance_to_the_next_valence_band_of_its_spin_eV": 0.07, "distance_to_the_valence_top_of_the_other_spin_eV": 1.37}, "structure": {"cell": {"a": 7.795, "b": 13.493, "c": 8.321, "beta": 108.16}, "sites": [["Rb", "2a", 0, 0, 0], ["Rb", "4g", 0, 0.3315, 0], ["Ac", "4h", 0, 0.1662, 0.5], ["Np", "2d", 0, 0.5, 0.5], ["Se", "4i", 0.2484, 0, 0.7083], ["Se", "8j", 0.2301, 0.3396, 0.7078]], "relaxed_in": "r²SCAN+rVV10", "starting_structure": "a calculated one from the Alexandria database"}, "ground_state": {"method": "r²SCAN+rVV10", "program": "dft", "energy_above_hull_meV_per_atom": 6, "magnetic_order": "ferromagnetic", "kind_of_order_is_decided_in_this_method": false}, "notes_on_the_results": {"notes": ["The gap of these bands, 1.35 eV, is well under HSE06's, 2.27, so their edges may be other states than the real ones, or have other shapes.", "The remaining notes are on the crystal's structure and ground state.", "The magnetic order is undecided, since the lowest states are too close to rank with confidence.", "The gap depends on the order: in r²SCAN+rVV10 and on the same k-points, another state, with opposed spins and no net moment, has a gap that is 0.11 eV wider."], "on_the_method": {"known_error": "We have no test on magnets or on bands as narrow as its holes', whose masses depend strongly on the functional, and whose real carriers often hop as small polarons."}}, "run_times": {"this_property": ["r²SCAN+rVV10 single point with band energies, 5 runs (12 atoms, 96 k-points, spin-polarised): from 51 s (bands at 46 k-points) to 5.0 min (bands at 320 k-points) on 16 vCPUs, summing to 15 min.", "BoltzTraP2, band interpolation and Boltzmann transport (12 atoms, 10 bands, 552 irreducible k-points): 5 s on 4 vCPUs (AMD EPYC).", "Together these used 4.1 vCPU-hours."]}}